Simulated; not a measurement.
{"formula": "Ba2BiCoO5", "space_group": "Cmc2_1", "property": "orbital make-up of the electronic states", "method": {"name": "r²SCAN+U (U = 2.3 eV on Co), with Löwdin's projections of the states", "program": "our DFT code", "known_error": "In our tests on eleven compounds of Cr to Ni, VASP's U, which acts on other orbitals than our DFT code's, gave the d states 1 to 9 points more of the valence edge, in one made the lowest empty state another band's, and moved the d states' centre up by up to 0.4 eV and the anion's p down by up to 0.6 in the five where those were compared, while another choice of orbitals often changes a share by 10 to 60% of itself."}, "notes": ["Our DFT code projects the states on free atoms' orbitals, made orthogonal by Löwdin's method, and our own script averages over energy, so counts and shares are approximate.", "A shell's centre is the mean energy of the middle 80% of its filled states, over all its element's atoms, and its marks are the means around their 10% and 90% points. Its count includes its share of the bonds, so a formally empty shell has one too.", "What a shell has below the lowest energy that is counted, as in the 2s bands of N, O and F, is left out, so its count can be short.", "Energies are from the valence-band top, and states are counted down to −12 eV, or −17 for Ba 5p and Bi 6s. A shell may have gaps between its marks, so its centre is a mean and needn't be a level. Weight in a distant band can pull a mark far out, and the centre too.", "The U lowers the filled states of the shell that it acts on and raises the empty ones, so these figures depend on its size.", "The shares of the highest filled and the lowest empty state are means over any states that are degenerate with them. Those within 0.3 eV can differ, since a flatter band nearby can outweigh that state.", "The rest of the states lies in shells that aren't named, such as most elements' outer s, or in no orbital, as between the atoms. Most metals' empty p shells aren't projected on, so their neighbours' counts and shares take in part of that weight.", "The empty d shell of Ba is projected on for the shares, and not for the counts.", "The d shell of Ba is wide enough to take in part of the neighbours' states, so its weight in the filled states can be too high.", "These states are calculated without spin–orbit coupling, which would split Ba 5p and Bi 6p.", "The remaining notes are on the crystal's structure and ground state.", "In our tests on oxides, the gap in r²SCAN with a U missed measured ones by 0.5 eV on average, and was about as often too wide as too narrow.", "r²SCAN+U can choose the wrong magnetic order, or give one to a crystal that really has none."], "caution": "The crystal's structure or ground state is in some doubt; see the notes after the results.", "structure": {"cell": {"a": 3.574, "b": 14.265, "c": 12.275}, "sites": [["Ba", "4a", 0, 0.0817, 0], ["Ba", "4a", 0, 0.1565, 0.3062], ["Bi", "4a", 0, 0.1964, 0.5827], ["Co", "4a", 0, 0.4542, 0.2425], ["O", "4a", 0, 0.0151, 0.6889], ["O", "4a", 0, 0.2625, 0.9626], ["O", "4a", 0, 0.3273, 0.2088], ["O", "4a", 0, 0.334, 0.6371], ["O", "4a", 0, 0.4875, 0.874]], "relaxed_in": "r²SCAN+U (U = 2.3 eV on Co)", "starting_structure": "a calculated one from the Alexandria database"}, "values": {"filled_shells": {"Ba 5p": {"electrons_per_atom": 5.9, "centre_eV": -11.2, "lower_mark_eV": -11.8, "upper_mark_eV": -10.2}, "Bi 6s": {"electrons_per_atom": 1.7, "centre_eV": -8.34, "lower_mark_eV": -9.6, "upper_mark_eV": -0.9}, "Bi 6p": {"electrons_per_atom": 1.5, "centre_eV": -3.31, "lower_mark_eV": -4.8, "upper_mark_eV": -1.4}, "Co 3d": {"electrons_per_atom": 6.9, "centre_eV": -4.56, "lower_mark_eV": -6.3, "upper_mark_eV": -1.1}, "O 2p": {"electrons_per_atom": 5.2, "centre_eV": -2.17, "lower_mark_eV": -4.7, "upper_mark_eV": -0.7}}, "shares_within_0.3_eV_of_the_valence_band_top_percent": {"O 2p": 72, "Co 3d": 11, "Bi 6s": 8, "Bi 6p": 3, "Ba 5d": 3, "the rest": 4}, "shares_within_0.3_eV_of_the_conduction_band_bottom_percent": {"Co 3d": 72, "O 2p": 23, "Ba 5d": 2, "Bi 6p": 1, "Bi 6s": 1, "the rest": 1}, "shares_of_the_highest_filled_state_percent": {"O 2p": 70, "Co 3d": 14, "Bi 6s": 6, "Ba 5d": 3, "Bi 6p": 3, "the rest": 3}, "shares_of_the_lowest_empty_state_percent": {"Co 3d": 71, "O 2p": 22, "Ba 5d": 2, "Bi 6p": 2, "Bi 6s": 1, "the rest": 2}}, "ground_state": {"method": "r²SCAN+U", "program": "our DFT code", "energy_above_hull_meV_per_atom": 76, "magnetic_order": "antiferromagnetic"}, "notes_on_the_results": {"notes": ["The highest energy at which Ba 5p holds most of the states is −10.54 eV, and the next band begins 1.10 eV above that.", "The remaining notes are on the crystal's structure and ground state.", "The electrons with a U may settle in several states, and this is the lowest that a search found in this cell."]}, "run_times": {"this_property": ["Our DFT code, r²SCAN+U single point with density of states, 2 runs (36 atoms, 48 k-points, 320-point k-mesh for the density of states, spin-polarised): 5.1 to 8.9 min each on 16 vCPUs (AMD EPYC).", "Of these, the runs added for the analysis of the shells (methods run: r²SCAN+U) used 82 vCPU-minutes.", "Of these, the runs added for the analysis of the band edges (methods run: r²SCAN+U) used 2.4 vCPU-hours.", "A calculation may also rest on runs that weren't added for it."]}}